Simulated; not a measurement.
{"material": "amorphous SiO₂/largely crystalline HfO₂ with an oxide layer of 50% Ba and 50% In", "family": "dipole layers between amorphous silica and largely crystalline hafnia", "design": {"dopant": "In", "codopant": "Ba", "share": 50}, "added_cations_1e14_per_cm2": {"Ba": 3.63, "In": 3.63}, "method": "Learned potentials made this structure. NEP89 quenched the two films, and PET-MAD relaxed them, and then, with every mass set to 25 u, melted the middle of the stack at 5000 K, held it at 3200 K for 4.5 ps, cooled it to 1400 K in 9 ps and then to 100 K, and relaxed it. r²SCAN at 500 eV (PAW, Γ point, dipole correction) then relaxed it for up to 12 steps, towards 0.12 eV/Å. Atoms tagged 0 stayed where the potentials put them, and those tagged 2 moved as one body. The undoped stacks' and crystalline oxides' values were calculated beforehand in the DFT code, with the same PAW files. A threshold shift is the vacuum step of a blank, which is the same stack with a layer of HfO₂, less this stack's.", "check_against_measurements": "This method missed its check: for six elements, differences between mean shifts were 0.32 V off, where 0.25 was allowed and predicting no change gives 0.44. That supports a large change's direction, and not its size. The other quantities are unchecked. No measured shift was compared for Ba. No measured shift was compared for In.", "limits": "There is no silicon channel, gate metal or fixed charge, and the layer was put at the interface by hand. The potentials have no explicit long-range electrostatics. PET-MAD's energies favour large dipoles more than r²SCAN's do, so it probably exaggerates differences between layers. The slab's free faces can set its gap. The melt's height is fixed by an assumed volume for each oxide, which the added thickness mostly repeats.", "note": "This is one small glass. Its step scatters from glass to glass by 0.6 to 1.2 V, depending on the layer, so only the mean of many is a prediction. A state's shares are as the DFT code divides it among the atoms, and another division would give other shares.", "zero_of_the_shifts": "The blank only adds HfO₂ to HfO₂, which should shift nothing, yet its vacuum step lies 0.26 ± 0.05 V from that of the stack with no layer, for an unknown cause. So the zero of these shifts is unsure by about that much, and those from the blank were mostly more negative than the measured ones.", "threshold_shift_of_all_cells_V": {"mean": -0.942, "standard_error": 0.076, "cells": 127, "mean_from_the_stack_with_no_layer": -0.672}, "r2SCAN": {"vacuum_step_hafnia_less_silica_eV": 0.348, "slab_gap_eV": 3.281, "highest_filled_state_shares": {"O": 0.94, "Si": 0.0, "Hf": 0.06, "In": 0.0, "Ba": 0.0}, "lowest_empty_state_shares": {"O": 0.63, "Si": 0.07, "Hf": 0.06, "In": 0.18, "Ba": 0.06}, "threshold_shift_V": -1.493, "largest_force_left_eV_per_angstrom": 2.666, "dopants": {"Ba": {"effective_coordination_number": 5.58, "oxygen_bond_angstrom": 2.704, "share_of_its_oxygens_on_Si": 0.45, "share_of_its_oxygens_on_Hf": 0.59}, "In": {"effective_coordination_number": 5.02, "oxygen_bond_angstrom": 2.139, "share_of_its_oxygens_on_Si": 0.19, "share_of_its_oxygens_on_Hf": 0.81}}, "Si_O_Si_bridges": 44, "oxygens_on_one_Si": 8, "O_O_bonds": 0}, "structure_from_the_learned_potentials": {"cell_angstrom": [10.5, 10.5, 29.0], "elements": "O O O O O O O O O Si O O Si Si O Si Si Si O O O O O O O Si O O O O O Si O O O O O O O O O O Si Si Si O Si O O O Si O O O Si Si O O Si Si Si O Si O Si Si O O Si O Si Si O Hf O O Hf Hf Hf O O Hf Hf O O O O Hf O O O O Hf Hf Hf Hf Hf O O O O Hf Hf O O O Hf O Hf O O O Hf Hf O O Hf O O Hf O Hf O O O Hf Hf O O O O O O Hf O O O O O O O O O O In Ba O Ba O O O O O Ba In In O O Ba In O O", "tags": "011011101101010001010010001001110010000111001101111111010001000001001111211122121221111211221111112221122222122211212222221212211111221222121111111111111111111111", "positions_angstrom": [[2.528, 2.356, 7.596], [4.047, 9.519, 8.709], [10.302, 9.445, 10.693], [9.384, 2.866, 5.323], [2.373, 2.834, 12.12], [0.08, 3.97, 11.724], [9.916, 9.173, 13.108], [5.701, 1.542, 7.981], [4.463, 2.441, 10.433], [2.584, 8.824, 9.05], [9.777, 0.232, 5.592], [2.882, 8.103, 10.488], [1.121, 2.605, 8.37], [9.793, 10.335, 11.955], [4.651, 5.591, 5.053], [5.046, 5.304, 8.207], [5.757, 1.38, 6.368], [10.347, 10.229, 9.26], [10.267, 6.33, 7.408], [4.17, 1.347, 15.319], [6.161, 8.542, 7.71], [0.676, 4.146, 8.213], [1.951, 8.304, 13.281], [8.3, 8.687, 6.041], [2.06, 7.514, 8.194], [2.782, 2.344, 5.977], [3.7, 0.558, 11.92], [6.246, 7.569, 5.267], [6.214, 5.723, 7.175], [0.258, 6.656, 11.888], [1.451, 10.021, 8.924], [9.688, 5.4, 11.382], [2.756, 3.814, 5.289], [6.211, 10.37, 5.894], [7.03, 2.164, 10.208], [10.495, 1.789, 7.528], [9.468, 9.701, 8.047], [2.093, 6.323, 5.884], [4.251, 1.66, 5.755], [6.779, 10.205, 9.606], [1.145, 2.19, 9.928], [5.528, 8.244, 10.464], [6.706, 8.83, 6.214], [8.045, 3.649, 5.909], [4.248, 7.197, 10.643], [0.227, 7.131, 14.532], [3.29, 5.213, 5.872], [6.289, 2.87, 15.665], [9.298, 0.961, 9.693], [4.497, 6.308, 9.316], [3.894, 2.137, 11.927], [5.729, 4.032, 8.917], [5.559, 4.791, 17.956], [8.38, 5.629, 12.212], [1.117, 7.121, 6.922], [7.789, 0.754, 10.305], [1.428, 1.684, 5.328], [7.371, 4.934, 5.081], [9.78, 4.975, 8.174], [0.874, 2.561, 11.488], [6.162, 5.963, 5.57], [6.855, 2.518, 5.933], [9.676, 9.382, 6.476], [8.59, 4.231, 7.349], [10.389, 1.69, 5.896], [5.624, 9.169, 9.104], [3.717, 4.89, 7.402], [0.492, 8.458, 6.231], [4.86, 2.797, 14.896], [9.458, 5.34, 9.744], [5.682, 2.502, 9.343], [0.402, 7.8, 13.065], [3.506, 8.951, 23.947], [1.77, 8.382, 15.566], [9.917, 2.737, 19.265], [4.972, 9.134, 14.208], [1.757, 2.55, 23.517], [1.757, 7.799, 23.514], [0.08, 3.761, 17.675], [7.008, 6.51, 23.883], [3.022, 6.814, 15.592], [3.506, 5.135, 22.416], [5.257, 7.798, 23.515], [3.581, 10.474, 20.249], [8.943, 3.048, 16.584], [4.316, 6.424, 12.018], [7.004, 5.052, 20.339], [0.01, 10.385, 22.416], [10.417, 5.493, 20.289], [1.139, 2.504, 16.453], [0.004, 3.7, 23.94], [5.255, 9.265, 22.127], [2.228, 1.971, 19.766], [5.186, 1.281, 19.677], [5.334, 5.999, 19.647], [8.564, 6.247, 19.772], [7.193, 3.582, 17.401], [6.784, 7.431, 19.456], [0.008, 6.511, 23.883], [3.508, 1.26, 23.889], [1.757, 4.014, 22.125], [2.513, 1.08, 16.641], [0.225, 9.354, 18.737], [8.759, 9.269, 22.123], [1.759, 1.288, 21.935], [8.76, 6.54, 21.929], [8.757, 2.548, 23.51], [0.008, 8.952, 23.941], [8.756, 1.304, 19.816], [7.004, 3.699, 23.936], [5.253, 1.286, 21.929], [7.008, 1.259, 23.88], [4.617, 5.877, 16.435], [1.655, 5.893, 19.439], [5.257, 6.537, 21.932], [9.229, 7.948, 18.883], [5.255, 2.549, 23.51], [8.756, 4.017, 22.122], [8.762, 1.289, 21.927], [0.006, 5.134, 22.415], [1.759, 6.536, 21.932], [7.007, 10.383, 22.414], [10.356, 0.04, 20.353], [3.507, 3.702, 23.943], [8.496, 5.1, 18.073], [7.006, 5.134, 22.415], [3.507, 10.384, 22.42], [6.198, 6.39, 15.53], [5.394, 10.089, 18.229], [1.725, 7.992, 19.168], [3.218, 9.444, 16.733], [3.9, 2.649, 20.373], [1.76, 9.263, 22.123], [8.758, 7.801, 23.511], [8.984, 0.098, 18.215], [3.506, 6.509, 23.887], [0.007, 1.26, 23.887], [5.254, 4.016, 22.12], [3.484, 5.509, 20.258], [7.007, 8.95, 23.94], [6.994, 0.118, 20.288], [3.721, 1.675, 18.129], [0.257, 8.901, 16.721], [6.942, 2.259, 18.85], [3.282, 10.011, 13.532], [9.409, 0.685, 15.715], [0.178, 1.22, 12.202], [8.814, 7.003, 16.274], [4.367, 7.1, 18.157], [4.046, 4.152, 15.324], [4.752, 2.764, 13.197], [0.764, 5.665, 17.615], [8.206, 0.244, 11.833], [6.551, 7.218, 13.075], [7.324, 9.233, 18.563], [3.574, 8.985, 18.772], [1.504, 0.447, 18.33], [1.745, 3.756, 19.018], [2.511, 5.314, 13.464], [5.358, 9.772, 16.095], [1.76, 10.405, 14.935], [7.348, 9.255, 16.387]]}, "structure_after_r2SCAN": {"cell_angstrom": [10.5, 10.5, 29.0], "elements": "O O O O O O O O O Si O O Si Si O Si Si Si O O O O O O O Si O O O O O Si O O O O O O O O O O Si Si Si O Si O O O Si O O O Si Si O O Si Si Si O Si O Si Si O O Si O Si Si O Hf O O Hf Hf Hf O O Hf Hf O O O O Hf O O O O Hf Hf Hf Hf Hf O O O O Hf Hf O O O Hf O Hf O O O Hf Hf O O Hf O O Hf O Hf O O O Hf Hf O O O O O O Hf O O O O O O O O O O In Ba O Ba O O O O O Ba In In O O Ba In O O", "tags": "011011101101010001010010001001110010000111001101111111010001000001001111211122121221111211221111112221122222122211212222221212211111221222121111111111111111111111", "positions_angstrom": [[2.528, 2.356, 7.596], [4.04, 9.509, 8.711], [10.25, 9.379, 10.642], [9.384, 2.866, 5.323], [2.352, 2.66, 12.054], [0.054, 3.832, 11.671], [9.835, 8.997, 13.016], [5.701, 1.542, 7.981], [4.42, 2.091, 10.401], [2.582, 8.816, 9.071], [9.777, 0.232, 5.592], [2.884, 8.063, 10.487], [1.121, 2.605, 8.37], [9.746, 10.222, 11.936], [4.651, 5.591, 5.053], [5.046, 5.304, 8.207], [5.757, 1.38, 6.368], [10.342, 10.227, 9.262], [10.267, 6.33, 7.408], [3.444, 1.066, 15.042], [6.161, 8.542, 7.71], [0.676, 4.146, 8.213], [1.822, 7.918, 13.255], [8.3, 8.687, 6.041], [2.06, 7.514, 8.194], [2.782, 2.344, 5.977], [3.342, 0.235, 11.928], [6.246, 7.569, 5.267], [6.214, 5.723, 7.175], [0.141, 6.513, 11.714], [1.445, 10.006, 8.93], [9.612, 5.226, 11.349], [2.756, 3.814, 5.289], [6.211, 10.37, 5.894], [7.015, 2.167, 10.208], [10.495, 1.789, 7.528], [9.468, 9.701, 8.047], [2.093, 6.323, 5.884], [4.251, 1.66, 5.755], [6.774, 10.217, 9.571], [1.118, 2.108, 9.893], [5.536, 8.266, 10.47], [6.706, 8.83, 6.214], [8.045, 3.649, 5.909], [4.274, 7.202, 10.619], [-0.116, 6.815, 14.342], [3.29, 5.213, 5.872], [5.829, 2.211, 15.679], [9.283, 0.958, 9.682], [4.529, 6.387, 9.242], [3.771, 1.762, 11.871], [5.579, 4.0, 9.005], [5.295, 4.06, 17.835], [8.323, 5.374, 12.222], [1.117, 7.121, 6.922], [7.777, 0.754, 10.3], [1.428, 1.684, 5.328], [7.371, 4.934, 5.081], [9.78, 4.975, 8.174], [0.841, 2.42, 11.467], [6.162, 5.963, 5.57], [6.855, 2.518, 5.933], [9.676, 9.382, 6.476], [8.59, 4.231, 7.349], [10.389, 1.69, 5.896], [5.619, 9.172, 9.106], [3.717, 4.89, 7.402], [0.492, 8.458, 6.231], [4.494, 2.275, 14.779], [9.366, 5.239, 9.718], [5.634, 2.441, 9.371], [0.252, 7.573, 12.964], [3.159, 7.903, 23.944], [1.468, 7.774, 15.521], [9.634, 1.758, 19.426], [4.797, 8.753, 14.17], [1.41, 1.502, 23.514], [1.41, 6.751, 23.512], [-0.332, 2.85, 17.828], [6.662, 5.462, 23.88], [2.623, 6.15, 15.605], [3.159, 4.087, 22.413], [4.91, 6.75, 23.512], [3.232, 9.518, 20.247], [8.539, 2.07, 16.688], [4.384, 6.325, 11.925], [6.644, 4.07, 20.308], [-0.337, 9.338, 22.413], [10.072, 4.483, 20.278], [0.737, 1.628, 16.614], [-0.342, 2.653, 23.937], [4.909, 8.218, 22.124], [1.841, 1.008, 19.851], [4.85, 0.291, 19.684], [5.006, 5.092, 19.658], [8.232, 5.278, 19.794], [6.802, 2.652, 17.46], [6.486, 6.485, 19.541], [-0.339, 5.464, 23.88], [3.161, 0.213, 23.886], [1.41, 2.967, 22.122], [2.26, 0.366, 16.673], [-0.077, 8.417, 18.761], [8.412, 8.222, 22.12], [1.412, 0.24, 21.932], [8.413, 5.492, 21.926], [8.41, 1.5, 23.507], [-0.339, 7.905, 23.938], [8.406, 0.337, 19.848], [6.657, 2.651, 23.933], [4.907, 0.239, 21.926], [6.661, 0.212, 23.877], [4.23, 5.209, 16.426], [1.334, 4.936, 19.481], [4.91, 5.49, 21.928], [8.939, 6.971, 18.888], [4.908, 1.501, 23.507], [8.409, 2.97, 22.119], [8.416, 0.242, 21.924], [-0.341, 4.086, 22.412], [1.412, 5.489, 21.929], [6.66, 9.335, 22.411], [10.026, -0.947, 20.367], [3.16, 2.654, 23.94], [8.187, 4.135, 18.079], [6.659, 4.087, 22.412], [3.16, 9.336, 22.418], [5.582, 6.28, 15.489], [5.129, 9.036, 18.221], [1.385, 7.039, 19.192], [3.002, 8.681, 16.649], [3.529, 1.64, 20.419], [1.413, 8.215, 22.12], [8.411, 6.754, 23.508], [8.696, -0.833, 18.246], [3.16, 5.462, 23.884], [-0.34, 0.212, 23.884], [4.908, 2.968, 22.118], [3.17, 4.528, 20.237], [6.66, 7.903, 23.937], [6.664, -0.877, 20.296], [3.526, 0.791, 18.114], [-0.023, 8.004, 16.748], [6.59, 1.321, 18.911], [3.093, 9.741, 13.669], [9.147, -0.196, 15.768], [0.149, 1.09, 12.172], [8.732, 6.038, 16.27], [4.001, 6.273, 18.208], [3.768, 3.701, 15.09], [4.716, 2.258, 13.115], [0.412, 4.732, 17.646], [8.174, 0.178, 11.802], [6.558, 7.026, 13.076], [7.082, 8.258, 18.625], [3.163, 8.131, 18.728], [1.26, -0.507, 18.344], [1.408, 2.809, 19.076], [2.526, 5.141, 13.195], [5.187, 8.163, 16.17], [1.408, 9.781, 15.018], [7.279, 8.237, 16.428]]}, "run_times": ["melt and quench of 2 cells with the learned potential PET-MAD, 64 runs (162 atoms): 2,210 to 11,181 s each on 4 vCPUs (AMD EPYC, Intel Xeon).", "r²SCAN relaxation, 127 runs (162 atoms): 112 to 1,257 s each on 16 vCPUs (AMD EPYC, Intel Xeon).", "HSE06 single point, 4 runs (162 atoms): 539 to 985 s each on 16 vCPUs (AMD EPYC, Intel Xeon)."]}